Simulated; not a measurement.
{"formula": "Cu3TaNbO8", "space_group": "P1", "property": "magnetic ordering temperature, exchange couplings and magnons", "method": {"name": "r²SCAN+U (U = 3 eV on Cu) fit to collinear orders' energies, with a classical Monte Carlo", "program": "The DFT code and UppASD 6.0.2", "known_error": "Our tests had too few crystals with such spins to give its error."}, "notes": ["These values belong to the calculated collinear order, which may well not be the real one, and another order would have others.", "The couplings are from the energies of collinear orders, with the relaxed crystal held. 79 runs were made, in cells of up to 26 atoms. The k-meshes have 32 to 75 points.", "Without a U, this fit gave KCuF₃ five times its measured temperature, so with spins on Cu its temperatures may be far too high.", "The model leaves out anisotropy, which can hold a collinear order against a small gain.", "The Curie–Weiss temperature is much rougher than an ordering temperature, and can have the wrong sign where couplings compete.", "A coupling's neighbours are the number of such pairs that an atom of its first site has, on average.", "With the same couplings, quantum spins S would have mean-field and Curie–Weiss temperatures (S + 1)/S times as large as these classical ones.", "With a U the couplings and magnons may still be too strong. Classical spins order too low, which can hide that in the temperature.", "An element's sites are numbered as they come in the structure.", "The values leave out spin–orbit coupling.", "The remaining notes are on the crystal's structure and ground state.", "In our tests on ten oxides and oxychlorides of divalent Cu, the gap in r²SCAN with a U missed measured ones by 0.4 eV on average, and was from 1.0 too narrow to 0.4 too wide.", "r²SCAN+U can choose the wrong magnetic order, or give one to a crystal that really has none."], "caution": "Some of these results are doubtful; see the notes after them.", "structure": {"cell": {"a": 5.195, "b": 5.472, "c": 6.019, "alpha": 73.27, "beta": 83.02, "gamma": 66.13}, "sites": [["Cu", "1a", 0, 0, 0], ["Cu", "1a", 0.0803, 0.8533, 0.5279], ["Cu", "1a", 0.5393, 0.9269, 0.7649], ["Ta", "1a", 0.317, 0.3888, 0.1139], ["Nb", "1a", 0.7619, 0.4645, 0.4178], ["O", "1a", 0.1785, 0.1872, 0.3966], ["O", "1a", 0.2762, 0.1834, 0.9326], ["O", "1a", 0.301, 0.7233, 0.8651], ["O", "1a", 0.3687, 0.6122, 0.3603], ["O", "1a", 0.7111, 0.2358, 0.1673], ["O", "1a", 0.7798, 0.1282, 0.664], ["O", "1a", 0.8039, 0.6698, 0.5963], ["O", "1a", 0.9029, 0.6618, 0.1338]], "relaxed_in": "r²SCAN+U (U = 3 eV on Cu)", "starting_structure": "a calculated one from the Materials Project"}, "values": {"neel_temperature_K": null, "mean_field_temperature_K": null, "curie_weiss_temperature_K": -18, "model_keeps_the_order": false, "magnon_bandwidth_meV": null, "mean_spins_with_what_they_induce_μB": {"Cu1": 1.0, "Cu2": 1.0, "Cu3": 1.0}, "chief_couplings": [{"pair": "Cu1–Cu3", "distance_Å": 2.91, "neighbours": 1, "spins": "parallel", "J_meV": 3.96}, {"pair": "Cu1–Cu3", "distance_Å": 3.13, "neighbours": 1, "spins": "opposed", "J_meV": -1.56}, {"pair": "Cu1–Cu3", "distance_Å": 4.51, "neighbours": 1, "spins": "parallel", "J_meV": 0.11}, {"pair": "Cu1–Cu3", "distance_Å": 4.91, "neighbours": 1, "spins": "opposed", "J_meV": -0.21}, {"pair": "Cu1–Cu3", "distance_Å": 5.9, "neighbours": 1, "spins": "opposed", "J_meV": -0.15}, {"pair": "Cu1–Cu3", "distance_Å": 6.15, "neighbours": 1, "spins": "opposed", "J_meV": 0.08}, {"pair": "Cu1–Cu3", "distance_Å": 7.32, "neighbours": 1, "spins": "parallel", "J_meV": -0.13}, {"pair": "Cu2–Cu3", "distance_Å": 2.92, "neighbours": 1, "spins": "parallel", "J_meV": 3.64}, {"pair": "Cu2–Cu3", "distance_Å": 3.13, "neighbours": 1, "spins": "opposed", "J_meV": -2.03}, {"pair": "Cu2–Cu3", "distance_Å": 4.51, "neighbours": 1, "spins": "parallel", "J_meV": 0.14}, {"pair": "Cu2–Cu3", "distance_Å": 4.9, "neighbours": 1, "spins": "opposed", "J_meV": -0.1}, {"pair": "Cu2–Cu3", "distance_Å": 5.91, "neighbours": 1, "spins": "opposed", "J_meV": -0.13}, {"pair": "Cu2–Cu3", "distance_Å": 6.14, "neighbours": 1, "spins": "opposed", "J_meV": 0.06}, {"pair": "Cu2–Cu3", "distance_Å": 7.31, "neighbours": 1, "spins": "parallel", "J_meV": -0.24}, {"pair": "Cu1–Cu2", "distance_Å": 3.08, "neighbours": 1, "spins": "opposed", "J_meV": -0.55}, {"pair": "Cu1–Cu2", "distance_Å": 3.11, "neighbours": 1, "spins": "opposed", "J_meV": 0.14}, {"pair": "Cu1–Cu2", "distance_Å": 5.51, "neighbours": 1, "spins": "opposed", "J_meV": -0.08}, {"pair": "Cu1–Cu2", "distance_Å": 5.61, "neighbours": 1, "spins": "parallel", "J_meV": -0.61}, {"pair": "Cu1–Cu2", "distance_Å": 5.83, "neighbours": 1, "spins": "parallel", "J_meV": -2.57}, {"pair": "Cu1–Cu2", "distance_Å": 6.03, "neighbours": 1, "spins": "parallel", "J_meV": -1.3}, {"pair": "Cu1–Cu2", "distance_Å": 6.44, "neighbours": 1, "spins": "opposed", "J_meV": -2.3}, {"pair": "Cu1–Cu1", "distance_Å": 5.19, "neighbours": 2, "spins": "opposed", "J_meV": -0.71}, {"pair": "Cu1–Cu1", "distance_Å": 5.47, "neighbours": 2, "spins": "opposed", "J_meV": -0.36}, {"pair": "Cu1–Cu1", "distance_Å": 5.82, "neighbours": 2, "spins": "parallel", "J_meV": -0.31}, {"pair": "Cu2–Cu2", "distance_Å": 5.19, "neighbours": 2, "spins": "opposed", "J_meV": -0.76}, {"pair": "Cu2–Cu2", "distance_Å": 5.47, "neighbours": 2, "spins": "opposed", "J_meV": -0.28}, {"pair": "Cu2–Cu2", "distance_Å": 5.82, "neighbours": 2, "spins": "parallel", "J_meV": -0.29}, {"pair": "Cu3–Cu3", "distance_Å": 5.82, "neighbours": 2, "spins": "parallel", "J_meV": -0.06}, {"pair": "Cu3–Cu3", "distance_Å": 6.87, "neighbours": 2, "spins": "opposed", "J_meV": -0.11}, {"pair": "Cu3–Cu3", "distance_Å": 7.46, "neighbours": 2, "spins": "opposed", "J_meV": -0.07}]}, "ground_state": {"method": "r²SCAN+U", "program": "dft", "energy_above_hull_meV_per_atom": 20, "magnetic_order": "antiferromagnetic"}, "notes_on_the_results": {"notes": ["They are fitted to E = −Σ J e·e over pairs of unit vectors, so a positive J favours parallel spins. There are 42 couplings, out to 7.5 Å, which take in those of longer bonds. Of the couplings, 12 are too small to tell from none, and taken as none. The fit has no separate term for 11 bonds within that reach, the shortest at 6.27 Å, so their couplings are either missing or taken in by others. The fit misses the energies by 0.04 meV per spin, where those energies span 8.5 meV per spin.", "All of one atom's couplings add up to: Cu1 +5.64, Cu2 +5.57, Cu3 +11.8 meV. In such a sum each counts as positive where it favours this order. In the model, parallel spins lie 6.1 meV per spin above this order, with the structure held.", "Cooled in UppASD, the model ends in a spiral or canted state, 0.76 meV per spin below this order. That gain is 16.5% of the cooled state's energy. In that state the Cu1–Cu2 pairs at 5.83 Å that are parallel in this order have a mean cosine of +0.25, and the Cu1–Cu2 pairs at 6.03 Å that are parallel in this order have a mean cosine of −0.94.", "In a classical Monte Carlo (UppASD) the cooled state orders at 17 K, against 35 K in mean field. Since that state isn't the collinear order that was calculated, neither of its temperatures is given as a value."]}, "run_times": {"this_property": ["r²SCAN+U single point, 75 runs (26 atoms, spin-polarised): from 14 s to 40 s (both of those: 36 k-points) on 16 vCPUs (AMD EPYC), summing to 31 min.", "r²SCAN+U single point, 4 runs (13 atoms, 75 k-points, spin-polarised): 35 to 37 s each on 4 vCPUs (AMD EPYC), summing to 2.4 min.", "UppASD, classical Heisenberg Monte Carlo temperature scan with the model's ground state (6 spins and 60 couplings per cell, supercells of some thousands of spins): 56 s on 16 vCPUs (AMD EPYC).", "Together these used 8.7 vCPU-hours."]}}